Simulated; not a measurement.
{"formula": "ScHfRu", "space_group": "Amm2", "property": "Bader charges", "method": {"name": "r²SCAN, with Bader's analysis of the density", "program": "our DFT code", "known_error": "In our tests on over 100 crystals, our DFT code's and VASP's mean charges of an element differed by 0.01 e in the median, and by about 0.3 e at most, in perchlorates, where our DFT code's match a calculation with all the electrons."}, "notes": ["Sites are numbered by element in the order of the structure's list, and are given only where an element's atoms differ by 0.05 e or more.", "A Bader charge is not an oxidation state: in a salt it's usually smaller, and in an alloy it also counts how the atoms share the space.", "Our own script averages the atoms' charges, and gives any maximum of the density on a bond between two like atoms of a non-metal or metalloid to those atoms.", "Electrons between the atoms, as in an electride, count as an atom's unless the density has a maximum there.", "The values leave out spin–orbit coupling."], "structure": {"cell": {"a": 4.759, "b": 3.286, "c": 14.396}, "sites": [["Sc", "2a", 0, 0, 0], ["Sc", "2b", 0.5, 0, 0.1454], ["Hf", "2a", 0, 0, 0.2961], ["Hf", "2b", 0.5, 0, 0.4457], ["Ru", "2a", 0, 0, 0.6491], ["Ru", "2b", 0.5, 0, 0.804]], "relaxed_in": "r²SCAN", "starting_structure": "a calculated one from the Alexandria database"}, "values": {"mean_charges_e": {"Sc": 1.34, "Hf": 0.68, "Ru": -2.02}, "charges_of_unlike_sites_e": {"Sc1": 1.18, "Sc2": 1.49, "Hf1": 1.31, "Hf2": 0.06, "Ru1": -2.1, "Ru2": -1.94}, "mean_basin_volumes_Å3": {"Sc": 11.7, "Hf": 19.0, "Ru": 25.5}}, "ground_state": {"method": "r²SCAN", "program": "our DFT code", "energy_above_hull_meV_per_atom": 87, "magnetic_order": "none"}, "run_times": {"this_property": ["Our DFT code, r²SCAN single point with Bader charges (6 atoms, 864 k-points): 59 s on 4 vCPUs (Intel Xeon)."]}}